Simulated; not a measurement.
{"series": "Responses to fields and strains: GaN with 8 Mg on cation sites and 8 X on cation sites, in a cell of 48 formula units, as a film at -2% strain", "what_changes": "the element X", "about": "These values are gathered from the members' own records, and the series may have further members that aren't given here. A pair of members is compared in the methods that have both. The methods disagree on it if two put it in opposite orders, each by more than any stated margin, and it's otherwise too close to tell if one is within that margin. Signs are counted likewise. A percentage is null where the mean size is within the margin. Agreement between methods doesn't show that they're right.", "quantities": [{"quantity": "the wurtzite phase's static permittivity along c", "methods_and_checks": ["DFT, for one domain at 0 K, from structures that the learned potential PET-MAD proposed. Each functional has its own relaxations. Against measurements, the static permittivity of stress-free cells in r²SCAN+rVV10 had errors of +0 to +1% (2 values) in GaN."], "members": [{"member": "Ti", "r²SCAN+rVV10": 11.88, "r²SCAN": 11.99, "PBEsol": 12.74, "LDA": 12.33}, {"member": "Zr", "r²SCAN+rVV10": 12.44, "r²SCAN": 12.44, "PBEsol": 13.14, "LDA": 12.93}, {"member": "Hf", "r²SCAN+rVV10": 11.44, "r²SCAN": 11.5, "PBEsol": 12.16, "LDA": 11.8}, {"member": "Si", "r²SCAN+rVV10": 10.24, "r²SCAN": 10.34, "PBEsol": 10.89, "LDA": 10.46}], "agreement": {"margin": 0.05, "all methods": {"on_each_member's_sign": {"agree": 4, "disagree": 0}, "on_each_pair's_order": {"agree": 6, "disagree": 0}}, "r²SCAN against r²SCAN+rVV10": {"on_each_member's_sign": {"agree": 4, "disagree": 0}, "on_each_pair's_order": {"agree": 6, "disagree": 0}, "mean_difference": 0.0675, "mean_absolute_difference_as_percent_of_the_mean_size": 0.6, "mean_absolute_difference_in_changes_between_members_as_percent_of_their_mean_size": 5.3}, "PBEsol against r²SCAN+rVV10": {"on_each_member's_sign": {"agree": 4, "disagree": 0}, "on_each_pair's_order": {"agree": 6, "disagree": 0}, "mean_difference": 0.733, "mean_absolute_difference_as_percent_of_the_mean_size": 6.4, "mean_absolute_difference_in_changes_between_members_as_percent_of_their_mean_size": 9.2}, "LDA against r²SCAN+rVV10": {"on_each_member's_sign": {"agree": 4, "disagree": 0}, "on_each_pair's_order": {"agree": 6, "disagree": 0}, "mean_difference": 0.38, "mean_absolute_difference_as_percent_of_the_mean_size": 3.3, "mean_absolute_difference_in_changes_between_members_as_percent_of_their_mean_size": 12.8}}}, {"quantity": "the wurtzite phase's e33, in C/m²", "methods_and_checks": ["DFT, for one domain at 0 K, from structures that the learned potential PET-MAD proposed. Each functional has its own relaxations. This quantity wasn't checked against measurements in GaN."], "members": [{"member": "Ti", "r²SCAN+rVV10": 0.74, "r²SCAN": 0.67, "PBEsol": 0.72, "LDA": 0.8}, {"member": "Zr", "r²SCAN+rVV10": 1.26, "r²SCAN": 1.15, "PBEsol": 1.19, "LDA": 1.37}, {"member": "Hf", "r²SCAN+rVV10": 1.08, "r²SCAN": 0.99, "PBEsol": 1.02, "LDA": 1.12}, {"member": "Si", "r²SCAN+rVV10": 0.64, "r²SCAN": 0.57, "PBEsol": 0.63, "LDA": 0.7}], "agreement": {"margin": 0.015, "all methods": {"on_each_member's_sign": {"agree": 4, "disagree": 0}, "on_each_pair's_order": {"agree": 6, "disagree": 0}}, "r²SCAN against r²SCAN+rVV10": {"on_each_member's_sign": {"agree": 4, "disagree": 0}, "on_each_pair's_order": {"agree": 6, "disagree": 0}, "mean_difference": -0.085, "mean_absolute_difference_as_percent_of_the_mean_size": 9.1, "mean_absolute_difference_in_changes_between_members_as_percent_of_their_mean_size": 6.4}, "PBEsol against r²SCAN+rVV10": {"on_each_member's_sign": {"agree": 4, "disagree": 0}, "on_each_pair's_order": {"agree": 6, "disagree": 0}, "mean_difference": -0.04, "mean_absolute_difference_as_percent_of_the_mean_size": 4.3, "mean_absolute_difference_in_changes_between_members_as_percent_of_their_mean_size": 10.0}, "LDA against r²SCAN+rVV10": {"on_each_member's_sign": {"agree": 4, "disagree": 0}, "on_each_pair's_order": {"agree": 6, "disagree": 0}, "mean_difference": 0.0675, "mean_absolute_difference_as_percent_of_the_mean_size": 7.3, "mean_absolute_difference_in_changes_between_members_as_percent_of_their_mean_size": 9.5}}}, {"quantity": "the wurtzite phase's d33 with its plane clamped, in pm/V", "methods_and_checks": ["DFT, for one domain at 0 K, from structures that the learned potential PET-MAD proposed. Each functional has its own relaxations. This quantity wasn't checked against measurements in GaN."], "members": [{"member": "Ti", "r²SCAN+rVV10": 2.18, "r²SCAN": 1.99, "PBEsol": 2.28, "LDA": 2.37}, {"member": "Zr", "r²SCAN+rVV10": 4.35, "r²SCAN": 3.97, "PBEsol": 4.35, "LDA": 4.78}, {"member": "Hf", "r²SCAN+rVV10": 3.57, "r²SCAN": 3.28, "PBEsol": 3.58, "LDA": 3.69}, {"member": "Si", "r²SCAN+rVV10": 1.58, "r²SCAN": 1.43, "PBEsol": 1.65, "LDA": 1.73}], "agreement": {"margin": 0.05, "all methods": {"on_each_member's_sign": {"agree": 4, "disagree": 0}, "on_each_pair's_order": {"agree": 6, "disagree": 0}}, "r²SCAN against r²SCAN+rVV10": {"on_each_member's_sign": {"agree": 4, "disagree": 0}, "on_each_pair's_order": {"agree": 6, "disagree": 0}, "mean_difference": -0.252, "mean_absolute_difference_as_percent_of_the_mean_size": 8.6, "mean_absolute_difference_in_changes_between_members_as_percent_of_their_mean_size": 8.1}, "PBEsol against r²SCAN+rVV10": {"on_each_member's_sign": {"agree": 4, "disagree": 0}, "on_each_pair's_order": {"agree": 6, "disagree": 0}, "mean_difference": 0.045, "mean_absolute_difference_as_percent_of_the_mean_size": 1.5, "mean_absolute_difference_in_changes_between_members_as_percent_of_their_mean_size": 3.7}, "LDA against r²SCAN+rVV10": {"on_each_member's_sign": {"agree": 4, "disagree": 0}, "on_each_pair's_order": {"agree": 6, "disagree": 0}, "mean_difference": 0.223, "mean_absolute_difference_as_percent_of_the_mean_size": 7.6, "mean_absolute_difference_in_changes_between_members_as_percent_of_their_mean_size": 10.0}}}, {"quantity": "the wurtzite phase's thickness coupling kt², in %", "methods_and_checks": ["DFT, for one domain at 0 K, from structures that the learned potential PET-MAD proposed. Each functional has its own relaxations. This quantity wasn't checked against measurements in GaN."], "members": [{"member": "Ti", "r²SCAN+rVV10": 1.5, "r²SCAN": 1.2, "PBEsol": 1.4, "LDA": 1.7}, {"member": "Zr", "r²SCAN+rVV10": 4.7, "r²SCAN": 4.0, "PBEsol": 4.3, "LDA": 5.4}, {"member": "Hf", "r²SCAN+rVV10": 3.7, "r²SCAN": 3.1, "PBEsol": 3.3, "LDA": 3.8}, {"member": "Si", "r²SCAN+rVV10": 1.1, "r²SCAN": 0.9, "PBEsol": 1.1, "LDA": 1.3}], "agreement": {"margin": 0.15, "all methods": {"on_each_member's_sign": {"agree": 4, "disagree": 0}, "on_each_pair's_order": {"agree": 6, "disagree": 0}}, "r²SCAN against r²SCAN+rVV10": {"on_each_member's_sign": {"agree": 4, "disagree": 0}, "on_each_pair's_order": {"agree": 6, "disagree": 0}, "mean_difference": -0.45, "mean_absolute_difference_as_percent_of_the_mean_size": 16.4, "mean_absolute_difference_in_changes_between_members_as_percent_of_their_mean_size": 13.8}, "PBEsol against r²SCAN+rVV10": {"on_each_member's_sign": {"agree": 4, "disagree": 0}, "on_each_pair's_order": {"agree": 6, "disagree": 0}, "mean_difference": -0.225, "mean_absolute_difference_as_percent_of_the_mean_size": 8.2, "mean_absolute_difference_in_changes_between_members_as_percent_of_their_mean_size": 11.5}, "LDA against r²SCAN+rVV10": {"on_each_member's_sign": {"agree": 4, "disagree": 0}, "on_each_pair's_order": {"agree": 6, "disagree": 0}, "mean_difference": 0.3, "mean_absolute_difference_as_percent_of_the_mean_size": 10.9, "mean_absolute_difference_in_changes_between_members_as_percent_of_their_mean_size": 13.8}}}, {"quantity": "the wurtzite phase's C33, in GPa", "methods_and_checks": ["DFT, for one domain at 0 K, from structures that the learned potential PET-MAD proposed. Each functional has its own relaxations. Against measurements, the stiffness of stress-free cells in r²SCAN+rVV10 had errors of −2 to +5% (5 values) in GaN."], "members": [{"member": "Ti", "r²SCAN+rVV10": 337.0, "r²SCAN": 334.0, "PBEsol": 318.0, "LDA": 338.0}, {"member": "Zr", "r²SCAN+rVV10": 290.0, "r²SCAN": 289.0, "PBEsol": 274.0, "LDA": 287.0}, {"member": "Hf", "r²SCAN+rVV10": 302.0, "r²SCAN": 301.0, "PBEsol": 286.0, "LDA": 302.0}, {"member": "Si", "r²SCAN+rVV10": 404.0, "r²SCAN": 398.0, "PBEsol": 380.0, "LDA": 406.0}], "agreement": {"margin": 1.5, "all methods": {"on_each_member's_sign": {"agree": 4, "disagree": 0}, "on_each_pair's_order": {"agree": 6, "disagree": 0}}, "r²SCAN against r²SCAN+rVV10": {"on_each_member's_sign": {"agree": 4, "disagree": 0}, "on_each_pair's_order": {"agree": 6, "disagree": 0}, "mean_difference": -2.75, "mean_absolute_difference_as_percent_of_the_mean_size": 0.8, "mean_absolute_difference_in_changes_between_members_as_percent_of_their_mean_size": 4.5}, "PBEsol against r²SCAN+rVV10": {"on_each_member's_sign": {"agree": 4, "disagree": 0}, "on_each_pair's_order": {"agree": 6, "disagree": 0}, "mean_difference": -18.8, "mean_absolute_difference_as_percent_of_the_mean_size": 5.6, "mean_absolute_difference_in_changes_between_members_as_percent_of_their_mean_size": 7.2}, "LDA against r²SCAN+rVV10": {"on_each_member's_sign": {"agree": 4, "disagree": 0}, "on_each_pair's_order": {"agree": 6, "disagree": 0}, "mean_difference": 0.0, "mean_absolute_difference_as_percent_of_the_mean_size": 0.5, "mean_absolute_difference_in_changes_between_members_as_percent_of_their_mean_size": 4.2}}}]}